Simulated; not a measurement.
{"formula": "Ba3YPt2O9", "space_group": "P-3m1", "property": "band gap", "method": {"name": "HSE06, without phonons or spin–orbit coupling", "program": "dft", "known_error": "In our tests HSE06 and r²SCAN disagreed on which magnets are half-metals, as on Co₂MnSi and Co₂FeSi, and we have no test of one spin's gap against measurement."}, "notes": ["HSE06 exaggerates a metal's splitting of the spins, and can make a half-metal of one that really has no such gap, or no moments.", "The calculation keeps the crystal's symmetry, so it could miss a gap that needs orbitals or charges to order, or atoms to pair.", "Spin–orbit coupling, which is left out, can open a gap in a partly filled 4d or 5d shell.", "The remaining notes are on the crystal's structure and ground state.", "Without a U, r²SCAN can turn an insulating oxide or halide with moments into a metal.", "r²SCAN can give a metal moments that are too large, or that the real one lacks, and can choose the wrong order."], "caution": "The crystal's structure or ground state is in some doubt; see the notes after the results.", "structure": {"cell": {"a": 5.841, "c": 7.192}, "sites": [["Ba", "1a", 0, 0, 0], ["Ba", "2d", "1/3", "2/3", 0.3204], ["Y", "1b", 0, 0, 0.5], ["Pt", "2d", "1/3", "2/3", 0.8372], ["O", "3e", 0.5, 0, 0], ["O", "6i", 0.1759, 0.8241, 0.6791]], "relaxed_in": "r²SCAN", "starting_structure": "a calculated one from the Alexandria database"}, "values": {"band_gap_eV": 0.0, "gap_of_one_spin_eV": 2.68, "sizes_of_the_largest_moments_within_atomic_spheres_μB": {"Pt": 0.18, "O": 0.11}}, "ground_state": {"method": "r²SCAN", "program": "dft", "energy_above_hull_meV_per_atom": 49, "band_gap_eV": 0.0, "band_gap_with_spin_orbit_eV": 0.0, "magnetic_order": "ferromagnetic"}, "notes_on_the_results": {"notes": ["It is a half-metal in HSE06: the majority spin has a gap of 2.68 eV, with the Fermi level about 0.5 eV above the gap's lower edge.", "In r²SCAN it is a half-metal too.", "The remaining notes are on the crystal's structure and ground state.", "The Pt ions lie on a symmetry axis and, by a rough count from the net moment, may have their d level partly filled. Uniform strains that split it led to no clearly lower state, but no run started from a Jahn–Teller distortion that alternates from ion to ion. So r²SCAN could have missed a gap that needs such a distortion, or an order of the orbitals or charges.", "The ground state's Fermi level lies about 0.2 eV below a gap of about 1.1 eV, with 1 hole between them for every 15 atoms.", "The moments vanish in a run with spin–orbit coupling, so the magnetic order that is given may exist only without it."]}, "run_times": {"this_property": ["HSE06 single point with band energies (15 atoms, 100 k-points, bands at 6 k-points, spin-polarised): 97 s on 16 vCPUs (AMD EPYC).", "PBEsol+U single point (15 atoms, 18 k-points, spin-polarised): 7 s on 4 vCPUs (AMD EPYC).", "HSE06 single point (15 atoms, 100 k-points, spin-polarised): 46 s on 16 vCPUs (AMD EPYC).", "Together these used 39 vCPU-minutes."]}}